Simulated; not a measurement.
{"formula": "CaMoF6", "space_group": "R-3", "property": "quasiparticle band gap", "method": {"name": "G₀W₀ from r²SCAN, without phonons or spin–orbit coupling, but for the values that name the coupling", "program": "VASP 6.6.1", "known_error": "We have no test on such magnets, and in our tests on 16 magnetic insulators of 3d metals, G₀W₀ from r²SCAN missed the measured gap, mostly an optical one, by 0.35 eV on average and by 1.1 at worst, and was usually too narrow. Our tests of G₀W₀ on magnets broadened the response by 0.4 eV, and not by 0.1 as here, and didn't use VASP's spectral method."}, "notes": ["The d orbitals of Mo are filled as in the ground state, but neither r²SCAN nor G₀W₀ has a U.", "The least direct gap is taken within one spin.", "Excitations within a partly filled d shell can absorb light far below this gap.", "VASP gives the quasiparticle levels, in the ground state's magnetic order, and our own scripts extrapolate them in k-points and basis and interpolate them between k-points.", "Coordinates of k are in the reciprocal axes of the conventional cell.", "The remaining notes are on the crystal's structure and ground state.", "The gap in r²SCAN+U may be too narrow, but a U on Mo or W can also open a gap in a crystal that is really a metal.", "r²SCAN+U can choose the wrong magnetic order, or give one to a crystal that really has none."], "caution": "The crystal's structure or ground state is in some doubt; see the notes after the results.", "values": {"band_gap_eV": 3.69, "gap_type": "indirect, but nearly direct", "valence_top_at": "zone-boundary point k = (0, 0, 1.5)", "conduction_bottom_at": "Γ", "least_direct_gap_eV": 3.76, "least_direct_gap_at": "zone-boundary point k = (0, 0, 1.5)", "numerical_error_eV": 0.09, "band_gap_with_spin_orbit_eV": 3.61, "band_gap_in_r²SCAN_eV": 0.57, "distance_between_the_two_spins'_valence_tops_eV": 4.41, "distance_between_the_two_spins'_conduction_bottoms_eV": 0.87, "quasiparticle_weight_at_valence_top": 0.71, "quasiparticle_weight_at_conduction_bottom": 0.7}, "structure": {"cell": {"a": 5.478, "c": 15.049}, "sites": [["Ca", "3a", 0, 0, 0], ["Mo", "3b", 0, 0, 0.5], ["F", "18f", 0.0274, 0.4022, 0.2448]], "relaxed_in": "r²SCAN+U (U = 2.7 eV on Mo)", "starting_structure": "a calculated one from the Materials Project"}, "ground_state": {"method": "r²SCAN+U", "program": "our DFT code", "energy_above_hull_meV_per_atom": 0, "band_gap_eV": 1.91, "magnetic_order": "ferromagnetic", "kind_of_order_is_decided_in_this_method": false}, "notes_on_the_results": {"notes": ["Both edges belong to the majority spin.", "The valence top of the majority spin lies 4.41 eV above the other spin's, and the conduction bottom of the majority spin lies 0.87 eV below the other spin's. The two bottoms lie 1.13 eV apart in r²SCAN+U and 1.01 eV apart in r²SCAN.", "By their charge within the atoms' spheres, the states at the top are 66% Mo d and 21% F p, and those at the bottom 69% Mo d and 14% F p. Those at the other spin's bottom are 71% Mo d and 12% F p. In these runs r²SCAN's own gap is 0.57 eV. The electrons' permittivity ε∞, in the RPA on r²SCAN's orbitals, is 2.2 on the finest mesh. The quasiparticles' weights Z are 0.71 at the top and 0.70 at the bottom.", "Convergence: meshes of 4, 8 and 16 k-points, with the screening and the empty bands cut off at 100 eV, put the two edge states 3.55 eV apart. Extrapolating the mesh changes that by +0.03 eV, and extrapolating the basis by +0.11 eV. These steps are numerical, and only their sum is G₀W₀'s gap. The basis's effect was found on a coarse mesh, with cutoffs of up to 400 eV, and carried to these states by a fit on their orbitals. The gap's numerical error is about ±0.09 eV, mostly from the k-mesh. The error of the conduction bottoms' distance is about ±0.07 eV.", "With spin–orbit coupling and the spins along c, the gap is 3.61 eV and the two spins' conduction bottoms lie 0.93 eV apart. The shifts are those of like states in self-consistent r²SCAN+U, at the edges' k-points and others near them in energy. That run has a U of 4 eV, starts from the collinear filling of the d orbitals, and tries no other.", "The main G₀W₀ runs broaden the response by 0.1 eV, on 512 frequencies, and find the self-energy by VASP's spectral method, with their GW step on an unpatched build. Those for the basis's effect, of which only the differences are used, broaden it by 0.4 eV, on 128, with the same method and build. The numerical error has no term for either broadening, which can leave the gap too wide where the starting gap is narrow.", "The remaining notes are on the crystal's structure and ground state.", "The magnetic order is undecided, since the lowest states are too close to rank with confidence.", "The gap depends on the order: in r²SCAN+U and on the same k-points, another state, with opposed spins and no net moment, has a gap that is 0.09 eV wider."]}, "run_times": {"this_property": ["VASP, G₀W₀@r²SCAN quasiparticle energies with ground states in r²SCAN+U and r²SCAN, 5 runs (8 atoms, spin-polarised): from 2.3 min (4 k-points, 336 bands, 100 eV screening cutoff) to 20 min (4 k-points, 1,280 bands, 260 eV screening cutoff) on 16 vCPUs, summing to 35 min.", "VASP, G₀W₀@r²SCAN quasiparticle energies with ground states in r²SCAN+U and r²SCAN (8 atoms, 4 k-points, 2,400 bands, 400 eV screening cutoff, spin-polarised): 42 min on 32 vCPUs (AMD EPYC).", "VASP, r²SCAN+U band energies with and without spin–orbit coupling, including ground states in r²SCAN+U and r²SCAN (8 atoms, 4 k-points, spin-polarised): 3.6 min on 16 vCPUs (AMD EPYC).", "Together these used 33 vCPU-hours."]}}